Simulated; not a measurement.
{"formula": "FrRb2Ag3As2", "space_group": "R-3m", "property": "electric field gradients and quadrupole couplings", "method": {"name": "r²SCAN+rVV10", "program": "dft", "known_error": "In our tests on 74 crystals, 83 quadrupole couplings of various elements lay typically 10% from the measured ones, and within 25% four times in five, though small ones can be far off."}, "notes": ["The gradients are for atoms at rest. Vzz is the tensor's principal value of largest size. A coupling is the size of eQVzz/h, for the isotope's tabulated quadrupole moment Q (Stone, IAEA, INDC(NDS)-0833, 2021).", "We haven't compared a gradient at Fr with measurement, so the known error doesn't cover it.", "The values leave out spin–orbit coupling.", "The remaining notes are on the crystal's structure and ground state.", "Nearly all the compounds of Fr from which the hull is built are copies of like elements' compounds, so a missing competing phase is likelier than usual.", "The gap in r²SCAN+rVV10 is typically 20 to 30% too narrow, by our tests."], "structure": {"cell": {"a": 6.183, "c": 21.893}, "sites": [["Fr", "3a", 0, 0, 0], ["Rb", "6c", 0, 0, 0.4097], ["Ag", "9d", 0.5, 0, 0.5], ["As", "6c", 0, 0, 0.2495]], "relaxed_in": "r²SCAN+rVV10", "starting_structure": "a guess, made by putting other elements into another crystal's structure, with its cell estimated from like compounds, by learned potentials and a fit to DFT's volumes"}, "values": {"sites": {"Fr": {"Vzz_1e21_V_per_m2": -9.77, "asymmetry": 0.0}, "Rb": {"Vzz_1e21_V_per_m2": 2.21, "asymmetry": 0.0, "isotope": "87Rb", "quadrupole_coupling_size_MHz": 7.13, "highest_NQR_line_MHz": 3.57}, "Ag": {"Vzz_1e21_V_per_m2": -19.8, "asymmetry": 0.09}, "As": {"Vzz_1e21_V_per_m2": 3.88, "asymmetry": 0.0, "Vzz_axis": "along c", "isotope": "75As", "quadrupole_coupling_size_MHz": 29.2, "highest_NQR_line_MHz": 14.6}}}, "ground_state": {"method": "r²SCAN+rVV10", "program": "dft", "energy_above_hull_meV_per_atom": 0, "magnetic_order": "none"}, "notes_on_the_results": {"notes": ["By Löwdin's projections, As's p orbital along the axis of Vzz holds 1.43 electrons, and the two across it 1.51 each on average. These counts move charge from anions to cations, so they compare only between sites with like neighbours, and to about 0.03 electron. In our tests an imbalance of under 0.2 electron followed the gradient poorly."]}, "run_times": {"this_property": ["r²SCAN+rVV10 single point with electric field gradients (8 atoms, 196 k-points): 42 s on 4 vCPUs (Intel Xeon).", "r²SCAN+rVV10 single point (8 atoms, 196 k-points): 65 s on 4 vCPUs (Intel Xeon).", "Together these used 7.1 vCPU-minutes."]}}